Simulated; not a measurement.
{"series": "on bare monoclinic HfO₂(-111): a precursor of Mo dissociates at its bond to Cl", "what_changes": "the rest of the precursor", "about": "These values are gathered from the members' own records, and the series may have further members that aren't given here. A pair of members is compared in the methods that have both. The methods disagree on it if two put it in opposite orders, each by more than any stated margin, and it's otherwise too close to tell if one is within that margin. Signs are counted likewise. A percentage is null where the mean size is within the margin. Agreement between methods doesn't show that they're right.", "quantities": [{"quantity": "the adsorption energy, in eV", "methods_and_checks": ["Plane-wave PAW DFT on slabs in the DFT code, with no zero-point terms. A learned potential proposed the structures, r²SCAN+rVV10 converged them, and any other method is a single point on those. This sort of step missed our check against measurements. Against 2 measured activation energies of water's and methanol's sticking on Si(001), with zero-point terms added, r²SCAN+rVV10 was off by 0.45 eV on average (123% of their mean size), and too low in each. On the same structures the error was 0.27 eV (74%) in HSE06-D3(BJ), 0.33 eV (92%) in rev-vdW-DF2, 0.15 eV (40%) in RPBE. An apparent activation energy of sticking is only a rough measure of the saddle's energy from the gas. No precursor was checked. RPBE has no dispersion term, so can put a state that dispersion binds, as it does a large adsorbed molecule, far too high. The methods' agreement is therefore also counted without it."], "members": [{"member": "MoCl₅", "note": "Its own record lists a doubt.", "r²SCAN+rVV10": -3.59, "HSE06-D3(BJ)": -3.81, "rev-vdW-DF2": -3.02, "RPBE": -1.28, "ωB97M-V": -3.83}, {"member": "MoO₂Cl₂", "r²SCAN+rVV10": -3.06, "HSE06-D3(BJ)": -3.12, "rev-vdW-DF2": -2.51, "RPBE": -0.75, "ωB97M-V": -3.1}], "agreement": {"margin": 0.03, "all methods but RPBE": {"on_each_member's_sign": {"agree": 2, "disagree": 0}, "on_each_pair's_order": {"agree": 1, "disagree": 0}}, "all methods": {"on_each_member's_sign": {"agree": 2, "disagree": 0}, "on_each_pair's_order": {"agree": 1, "disagree": 0}}, "HSE06-D3(BJ) against r²SCAN+rVV10": {"on_each_member's_sign": {"agree": 2, "disagree": 0}, "on_each_pair's_order": {"agree": 1, "disagree": 0}, "mean_difference": -0.14, "mean_absolute_difference_as_percent_of_the_mean_size": 4.2, "mean_absolute_difference_in_changes_between_members_as_percent_of_their_mean_size": 30.2}, "rev-vdW-DF2 against r²SCAN+rVV10": {"on_each_member's_sign": {"agree": 2, "disagree": 0}, "on_each_pair's_order": {"agree": 1, "disagree": 0}, "mean_difference": 0.56, "mean_absolute_difference_as_percent_of_the_mean_size": 16.8, "mean_absolute_difference_in_changes_between_members_as_percent_of_their_mean_size": 3.8}, "ωB97M-V against r²SCAN+rVV10": {"on_each_member's_sign": {"agree": 2, "disagree": 0}, "on_each_pair's_order": {"agree": 1, "disagree": 0}, "mean_difference": -0.14, "mean_absolute_difference_as_percent_of_the_mean_size": 4.2, "mean_absolute_difference_in_changes_between_members_as_percent_of_their_mean_size": 37.7}, "RPBE against r²SCAN+rVV10": {"on_each_member's_sign": {"agree": 2, "disagree": 0}, "on_each_pair's_order": {"agree": 1, "disagree": 0}, "mean_difference": 2.31, "mean_absolute_difference_as_percent_of_the_mean_size": 69.5, "mean_absolute_difference_in_changes_between_members_as_percent_of_their_mean_size": 0.0}}}]}